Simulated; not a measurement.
{"formula": "Fe2Rh6Pd", "space_group": "C2/m", "property": "magnetic ground state among collinear orders", "method": {"name": "r²SCAN", "program": "dft", "known_error": "On metals of V to Ni other than oxides and halides in our tests, it told rightly whether a magnet has a net moment or is an antiferromagnet in 82 of 96, made strong magnets' net moments 14% too large on average, and gave moments to 13 of 22 that have no magnetic order. Its competing phases and elements may have used any of our builds. Put on one zero, their energies agreed within 0.13 meV per atom in nine of ten, but about one magnetic run in fifty ended in another state."}, "notes": ["The moments are spins alone, and a site's is that within a sphere whose radius is about 0.4 of its atom's shortest bond.", "A label such as Rh1 counts that element's sites, in the structure's order.", "r²SCAN puts the magnetic metals Cr, Fe and Co too low in energy beside many of their compounds, so one that has been made can seem unstable, most of all where that element is among its competing phases.", "Plain r²SCAN's moments in the antiferromagnetic metals that we tested were about right where the measured ones are large, but 1 to 2 μB too high where those are about 2 μB or less. Plain r²SCAN also gives moments, small or large, to many metals that have no magnetic order."], "caution": "Some of these results are doubtful; see the notes after them.", "values": {"magnetic_order": "antiferromagnetic", "kind_of_order_is_decided_in_this_method": true, "net_moment_μB_per_formula_unit": 0.0, "site_moments_μB": {"Fe": [3.36, -3.36], "Rh1": [0.23, -0.23], "Rh3": [0.17, -0.17]}, "list_of_orders": [{"order": "the ground state's order (spins opposed in 1/3 of the Fe–Fe pairs at 3.81 Å, all at 4.59 Å, none at 4.62 Å and all at 4.69 Å)", "energy_meV_per_magnetic_atom": -58}, {"order": "spins opposed in none of the Fe–Fe pairs at 3.81 Å, none at 4.59 Å, none at 4.62 Å and all at 4.69 Å", "energy_meV_per_magnetic_atom": -51}, {"order": "spins opposed in none of the Fe–Fe pairs at 3.81 Å, all at 4.59 Å, all at 4.62 Å and all at 4.69 Å", "energy_meV_per_magnetic_atom": -31}, {"order": "spins opposed in none of the Fe–Fe pairs at 3.81 Å, all at 4.59 Å, all at 4.62 Å and none at 4.69 Å", "energy_meV_per_magnetic_atom": -30}, {"order": "parallel spins", "energy_meV_per_magnetic_atom": 0}, {"order": "spins opposed in all of the Fe–Fe pairs at 3.81 Å, half at 4.59 Å, half at 4.62 Å and half at 4.69 Å", "energy_meV_per_magnetic_atom": 1.1}]}, "structure": {"cell": {"a": 8.417, "b": 3.805, "c": 8.034, "beta": 107.66}, "sites": [["Fe", "4i", 0.3311, 0, 0.7774], ["Rh", "4i", 0.0006, 0, 0.3342], ["Rh", "4i", 0.3321, 0, 0.4453], ["Rh", "4i", 0.3346, 0, 0.1161], ["Pd", "2a", 0, 0, 0]], "relaxed_in": "r²SCAN", "starting_structure": "a calculated one from the Alexandria database"}, "ground_state": {"method": "r²SCAN", "program": "dft", "energy_above_hull_meV_per_atom": 67}, "notes_on_the_results": {"notes": ["By their coarse meshes of k-points, the list's energies can be several meV off.", "Spins are parallel out to 3.81 Å, and opposed in all of the Fe–Fe pairs at 3.84 Å and in 1/3 at 4.62 Å. The spins form alternating (001) layers, 3.4 to 4.2 Å apart.", "This is the lowest state found from 14 collinear starts. The list's distances and energies, per Fe, are from rougher runs with fewer k-points, on the structure relaxed from parallel spins. With the two compared states relaxed and with the full k-points, this state lies 60 meV per Fe below parallel spins. The list leaves out further states, from −24 up."]}}